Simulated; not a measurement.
{"formula": "Sc3PdS", "space_group": "Cmcm", "property": "relaxed structure and formation energy", "method": {"name": "r²SCAN", "program": "dft", "known_error": "On compounds other than oxides and halides in our tests, it missed measured formation enthalpies by 0.06 eV per atom and volumes by 1.6% on average. Its competing phases and elements may have used any of our builds. Put on one zero, their energies agreed within 0.13 meV per atom in nine of ten, but about one magnetic run in fifty ended in another state."}, "notes": ["A learned potential took the relaxation's first steps, and DFT finished it. No distortion of lower symmetry was looked for, except any that an order of spins or orbitals brings, so the crystal may be unstable against one.", "The hull is built from a list of measured and predicted phases of these elements, in the same method. Most of those were relaxed by a learned potential and then loosely by DFT, which in a few left the potential's cell as it was.", "In our tests the cohesive energies of 22 transition metals missed by 0.4 eV per atom on average, and a compound carries its elements' errors in proportion.", "The states at the Fermi level are averaged over about 0.1 eV.", "A label such as Sc1 counts that element's sites, in the structure's order.", "Our list of phases has no other structure of this formula, so none was compared."], "values": {"formation_energy_eV_per_atom": -1.205, "energy_above_hull_meV_per_atom": 41, "cohesive_energy_eV_per_atom": 5.03, "band_gap_eV": 0.0, "states_at_fermi_level_per_eV_per_atom": 0.63, "unenhanced_sommerfeld_coefficient_mJ_per_K2_per_mol_of_atoms": 1.49, "density_g_per_cm3": 4.55, "volume_Å3_per_atom": 19.95, "magnetic_order": "none", "dimensions_of_bonding": 3, "is_polar": false, "nearest_neighbours_Å": {"Sc–S": 2.54, "Sc–Pd": 2.71}, "neighbours": {"Sc1": "2 S at 2.54 Å, 2 Pd at 2.71 Å and 12 Sc at 3.53 to 3.71 Å", "Sc2": "2 S at 2.57 Å, 3 Pd (2 at 2.74 and 1 at 3.33 Å) and 11 Sc at 3.35 to 3.73 Å", "Pd": "8 Sc (2 at 2.71, 4 at 2.74 and 2 at 3.33 Å)", "S": "6 Sc (2 at 2.54 and 4 at 2.57 Å) [SSc₆ octahedron, angles 87 to 93°]"}, "shortest_distances_of_other_pairs_Å": {"Pd–Pd": 3.53}, "lowest_mixture_of_other_formulas": [{"formula": "Sc2Pd", "space_group": "Fd-3m", "share_of_atoms": 0.6, "formation_energy_eV_per_atom": -0.662, "structure_is_from": "the Materials Project"}, {"formula": "ScS", "space_group": "P6_3/mmc", "share_of_atoms": 0.4, "formation_energy_eV_per_atom": -2.123, "structure_is_by_analogy": true}], "energy_above_that_mixture_meV_per_atom": 41}, "structure": {"cell": {"a": 3.535, "b": 11.79, "c": 9.572}, "sites": [["Sc", "4c", 0, 0.0729, 0.25], ["Sc", "8f", 0, 0.354, 0.0749], ["Pd", "4c", 0, 0.7469, 0.25], ["S", "4a", 0, 0, 0]], "relaxed_in": "r²SCAN", "before_relaxation": {"source": "a calculated one from the Open Quantum Materials Database", "space_group": "Cmcm", "cell": {"a": 3.543, "b": 11.832, "c": 9.548}, "sites": [["Sc", "4c", 0, 0.0715, 0.25], ["Sc", "8f", 0, 0.3542, 0.0731], ["Pd", "4c", 0, 0.7469, 0.25], ["S", "4a", 0, 0, 0]]}}, "notes_on_the_results": {"notes": ["The formation energy is relative to hcp Sc (ferromagnetic in r²SCAN, unlike the real metal; the moments lower that metal by about 40 meV per Sc atom), fcc Pd (ferromagnetic in r²SCAN, unlike the real metal; the moments lower that metal by about 10 meV per Pd atom) and orthorhombic S₈.", "No lower state came from starting with parallel or opposed spins."]}, "run_times": {"relaxation_and_ground_state": ["The learned potential PET-MAD, first guess at the structure, which DFT may not use (10 atoms): 18 s on 4 vCPUs (AMD EPYC).", "r²SCAN single point, 9 runs (10 atoms): from 7 s (160 k-points, light settings) to 47 s (160 k-points, spin-polarised, light settings) on 4 vCPUs (AMD EPYC), summing to 2.7 min.", "r²SCAN single point, 3 runs (spin-polarised, light settings): from 12 s (10 atoms, 160 k-points) to 19 s (20 atoms, 80 k-points) on 16 vCPUs (AMD EPYC), summing to 47 s.", "r²SCAN relaxation (10 atoms, 192 k-points, 5 steps): 12 s on 16 vCPUs (AMD EPYC).", "r²SCAN single point with band energies (10 atoms, 288 k-points, bands at 242 k-points): 11 s on 16 vCPUs (AMD EPYC).", "Together these used 31 vCPU-minutes."]}}